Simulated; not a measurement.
{"formula": "Rb4ZrO4", "space_group": "P-1", "property": "relaxed structure and formation energy", "method": {"name": "r²SCAN", "program": "dft", "known_error": "On oxides and halides in our tests, it missed measured formation enthalpies by 0.07 eV per atom and volumes by 1% on average. Its competing phases and elements may have used any of our builds. Put on one zero, their energies agreed within 0.13 meV per atom in nine of ten, but about one magnetic run in fifty ended in another state."}, "notes": ["A learned potential took the relaxation's first steps, and DFT finished it. No distortion of lower symmetry was looked for, except any that an order of spins or orbitals brings, so the crystal may be unstable against one.", "The hull is built from a list of measured and predicted phases of these elements, in the same method. Most of those were relaxed by a learned potential and then loosely by DFT, which in a few left the potential's cell as it was.", "In our tests the cohesive energies of 22 transition metals missed by 0.4 eV per atom on average, and a compound carries its elements' errors in proportion.", "A label such as Rb1 counts that element's sites, in the structure's order.", "The formation energy is relative to bcc Rb, ω-Zr (lower in r²SCAN than its usual form) and O₂ molecules.", "Our list of phases has no other structure of this formula, so none was compared.", "The gap in r²SCAN is typically 20 to 30% too narrow, by our tests."], "structure": {"cell": {"a": 6.835, "b": 6.843, "c": 10.19, "alpha": 71.73, "beta": 79.39, "gamma": 66.5}, "sites": [["Rb", "2i", 0.2163, 0.4638, 0.1201], ["Rb", "2i", 0.2369, 0.2612, 0.5294], ["Rb", "2i", 0.2604, 0.9093, 0.3339], ["Rb", "2i", 0.2757, 0.0106, 0.9421], ["Zr", "2i", 0.2774, 0.6547, 0.7458], ["O", "2i", 0.0445, 0.7937, 0.8725], ["O", "2i", 0.1383, 0.6607, 0.59], ["O", "2i", 0.4492, 0.3523, 0.8517], ["O", "2i", 0.4619, 0.8332, 0.6903]], "relaxed_in": "r²SCAN", "before_relaxation": {"source": "a calculated one from the Open Quantum Materials Database", "space_group": "P-1", "cell": {"a": 6.806, "b": 6.809, "c": 10.122, "alpha": 71.55, "beta": 79.09, "gamma": 66.52}, "sites": [["Rb", "2i", 0.2131, 0.4675, 0.124], ["Rb", "2i", 0.2375, 0.2615, 0.5313], ["Rb", "2i", 0.2592, 0.9064, 0.3343], ["Rb", "2i", 0.2775, 0.0123, 0.9399], ["Zr", "2i", 0.2765, 0.6552, 0.7465], ["O", "2i", 0.0409, 0.797, 0.8751], ["O", "2i", 0.1329, 0.6606, 0.5897], ["O", "2i", 0.4519, 0.3493, 0.8538], ["O", "2i", 0.4644, 0.8354, 0.688]]}}, "values": {"formation_energy_eV_per_atom": -2.2, "energy_above_hull_meV_per_atom": 0, "cohesive_energy_eV_per_atom": 4.43, "band_gap_eV": 3.27, "gap_is_direct": false, "least_direct_gap_eV": 3.34, "density_g_per_cm3": 3.99, "volume_Å3_per_atom": 23.01, "magnetic_order": "none", "dimensions_of_bonding": 3, "is_polar": false, "nearest_neighbours_Å": {"Zr–O": 1.98, "Rb–O": 2.78}, "neighbours": {"Rb1": "6 O (5 at 2.87 to 3.11 and 1 at 3.57 Å) [1 more O at 4.19 Å]", "Rb2": "4 O at 2.78 to 2.83 Å [RbO₄, with angles of 88 to 127°]", "Rb3": "5 O at 2.82 to 3.31 Å [1 more O at 3.93 Å]", "Rb4": "5 O at 2.81 to 3.03 Å [distorted RbO₅ square pyramid]", "Zr": "4 O (3 at 1.98 and 1 at 1.99 Å) [ZrO₄ tetrahedron, angles 106 to 114°]", "O1, O3 and O4": "1 Zr at 1.98 to 1.99 Å and 5 Rb at 2.80 to 3.11 Å", "O2": "1 Zr at 1.98 Å and 5 Rb (3 at 2.78 to 2.83 and 2 at 3.31 to 3.57 Å)"}, "shortest_distances_of_other_pairs_Å": {"Rb–Rb": 3.42, "Rb–Zr": 3.6}, "lowest_mixture_of_other_formulas": [{"formula": "Rb2ZrO3", "space_group": "Cmc2_1", "share_of_atoms": 0.667, "formation_energy_eV_per_atom": -2.665, "structure_is_from": "the Materials Project"}, {"formula": "Rb2O", "space_group": "Fm-3m", "share_of_atoms": 0.333, "formation_energy_eV_per_atom": -1.059, "structure_is_from": "the Materials Project"}], "energy_above_that_mixture_meV_per_atom": -70}, "notes_on_the_results": {"notes": ["The relaxed crystal is itself among the listed phases, one from OQMD.", "No moments survive from a start with parallel spins.", "The band gap is indirect, from the zone-boundary point k = (0.5, 0.5, 0) to Γ. The least direct gap lies at Γ. Here k is in the reciprocal axes of the conventional cell."]}, "run_times": {"relaxation_and_ground_state": ["The learned potential PET-MAD, first guess at the structure, which DFT may not use (18 atoms): 12 s on 4 vCPUs (AMD EPYC).", "r²SCAN single point, 2 runs (18 atoms): 17 s (24 k-points, spin-polarised) and 25 s (120 k-points) on 16 vCPUs (Intel Xeon).", "r²SCAN relaxation (18 atoms, 24 k-points, 5 steps): 15 s on 16 vCPUs (Intel Xeon).", "r²SCAN single point with band energies, 2 runs (18 atoms, 24 k-points): 13 s (bands at 29 k-points) and 56 s (bands at 113 k-points) on 16 vCPUs.", "Together these used 34 vCPU-minutes."]}}